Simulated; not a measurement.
{"formula": "Ra3Cu2H8", "space_group": "R-3m", "property": "electric field gradients and quadrupole couplings", "method": {"name": "r²SCAN", "program": "dft", "known_error": "In our tests on 74 crystals, 83 quadrupole couplings of various elements lay typically 10% from the measured ones, and within 25% four times in five, though small ones can be far off."}, "notes": ["The gradients are for atoms at rest. Vzz is the tensor's principal value of largest size. A coupling is the size of eQVzz/h, for the isotope's tabulated quadrupole moment Q (Stone, IAEA, INDC(NDS)-0833, 2021). A site's number counts its element's sites in the structure's order.", "We haven't compared a gradient at Ra1 and Ra2 with measurement, so the known error doesn't cover it.", "Our tests had no ²H.", "The values leave out spin–orbit coupling.", "The remaining notes are on the crystal's structure and ground state.", "Nearly all the compounds of Ra from which the hull is built are copies of like elements' compounds, so a missing competing phase is likelier than usual.", "The gap in r²SCAN is typically 20 to 30% too narrow, by our tests."], "structure": {"cell": {"a": 5.596, "c": 22.714}, "sites": [["Ra", "3a", 0, 0, 0], ["Ra", "6c", 0, 0, 0.2134], ["Cu", "6c", 0, 0, 0.4103], ["H", "6c", 0, 0, 0.339], ["H", "18h", 0.1602, 0.8398, 0.5636]], "relaxed_in": "r²SCAN", "starting_structure": "a guess, made by putting other elements into another crystal's structure, with its cell estimated from like compounds, by learned potentials and a fit to DFT's volumes"}, "values": {"sites": {"Ra1": {"Vzz_1e21_V_per_m2": -11.1, "asymmetry": 0.0}, "Ra2": {"Vzz_1e21_V_per_m2": 17.9, "asymmetry": 0.0}, "Cu": {"Vzz_1e21_V_per_m2": -1.7, "asymmetry": 0.0, "Vzz_axis": "along c (towards a neighbouring H)", "isotope": "63Cu", "quadrupole_coupling_size_MHz": 9.02, "highest_NQR_line_MHz": 4.51}, "H1": {"Vzz_1e21_V_per_m2": 0.78, "asymmetry": 0.0, "isotope": "2H", "quadrupole_coupling_size_MHz": 0.054, "highest_NQR_line_MHz": 0.04}, "H2": {"Vzz_1e21_V_per_m2": 0.5, "asymmetry": 0.29, "isotope": "2H", "quadrupole_coupling_size_MHz": 0.035, "highest_NQR_line_MHz": 0.029}}}, "ground_state": {"method": "r²SCAN", "program": "dft", "energy_above_hull_meV_per_atom": 0, "magnetic_order": "none"}, "notes_on_the_results": {"notes": ["By Löwdin's projections, Cu's d orbitals hold 9.74 electrons, and dxy + dx²−y² − (dxz + dyz)/2 − dz² is 0.00, with z along the axis of Vzz. These counts move charge from anions to cations, so they compare only between sites with like neighbours, and to about 0.03 electron. A positive imbalance makes Vzz more positive, but uneven p orbitals, which aren't counted, often outweigh it."]}, "run_times": {"this_property": ["r²SCAN single point with electric field gradients (13 atoms, 196 k-points): 18 s on 4 vCPUs (Intel Xeon).", "r²SCAN single point (13 atoms, 196 k-points): 47 s on 4 vCPUs (Intel Xeon).", "Together these used 4.3 vCPU-minutes."]}}